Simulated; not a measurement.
{"formula": "Y6Au2Se", "space_group": "P2_1/c", "property": "electric field gradients and quadrupole couplings", "method": {"name": "r²SCAN", "program": "dft", "known_error": "These runs use the DFT code's usual PAW data, as the ground state did."}, "notes": ["The gradients are for atoms at rest. Vzz is the tensor's principal value of largest size. A coupling is the size of eQVzz/h, for the isotope's tabulated quadrupole moment Q (Stone, IAEA, INDC(NDS)-0833, 2021). A site's number counts its element's sites in the structure's order.", "Spin–orbit coupling is left out, which can move the gradients at and beside Au. In our tests it moved some heavy elements' by next to nothing, and Bi's in Bi₂Se₃ by over half.", "The gradients are those of the magnetic state, whose order, uneven filling of the orbitals or slight distortion can give a site a gradient or an asymmetry that the structure's symmetry forbids. Where it makes a site's atoms differ, the largest is given. An NQR line leaves out the hyperfine field of that order, which would split it."], "caution": "Some of these results are doubtful; see the notes after them.", "structure": {"cell": {"a": 6.623, "b": 7.413, "c": 11.962, "beta": 120.84}, "sites": [["Y", "4e", 0.1066, 0.0399, 0.2593], ["Y", "4e", 0.2425, 0.6658, 0.0685], ["Y", "4e", 0.4085, 0.1968, 0.0699], ["Au", "4e", 0.3252, 0.1121, 0.7645], ["Se", "2a", 0, 0, 0]], "relaxed_in": "r²SCAN", "starting_structure": "a calculated one from the Alexandria database"}, "values": {"sites": {"Y1": {"Vzz_1e21_V_per_m2": 4.11, "asymmetry": 0.82}, "Y2": {"Vzz_1e21_V_per_m2": 3.42, "asymmetry": 0.38}, "Y3": {"Vzz_1e21_V_per_m2": 1.07, "asymmetry": 0.87}, "Au": {"Vzz_1e21_V_per_m2": 21.0, "asymmetry": 0.93, "Vzz_axis": "at 45° to its shortest bond (to Y)", "isotope": "197Au", "quadrupole_coupling_size_MHz": 277, "highest_NQR_line_MHz": 157}, "Se": {"Vzz_1e21_V_per_m2": -2.07, "asymmetry": 0.83}}}, "ground_state": {"method": "r²SCAN", "program": "dft", "energy_above_hull_meV_per_atom": 49, "magnetic_order": "ferromagnetic", "kind_of_order_is_decided_in_this_method": false}, "notes_on_the_results": {"notes": ["By Löwdin's projections in the DFT code, Au's d orbitals hold 9.54 electrons, and dxy + dx²−y² − (dxz + dyz)/2 − dz² is +0.01, with z along the axis of Vzz. These counts move charge from anions to cations, so they compare only between sites with like neighbours, and to about 0.03 electron. A positive imbalance makes Vzz more positive, but uneven p orbitals, which aren't counted, often outweigh it.", "The gradient at Au is less sure than the known error says. Those of linear gold(I) were 11 to 38% too small, and those of square-planar gold(III) up to 1.9 mm/s off, most of all where the measured one is near zero.", "At Y1, Y2, Y3 and Se, a coarser mesh of k-points may change the gradient by up to a quarter, or by 0.04 × 10²¹ V/m² where it is small.", "Where the asymmetry is near 1, Vzz's sign and axis say little.", "The remaining notes are on the crystal's structure and ground state.", "DFT often gives a metal weak moments that the real one lacks, so this one's may not be real."]}, "run_times": {"this_property": ["r²SCAN single point with electric field gradients (18 atoms, 400 k-points, spin-polarised): 4.1 min on 16 vCPUs (Intel Xeon).", "r²SCAN single point with electric field gradients on a coarser k-mesh as a check (18 atoms, 180 k-points, spin-polarised): 2.1 min on 16 vCPUs (Intel Xeon).", "r²SCAN single point (18 atoms, 180 k-points, spin-polarised): 3.6 min on 16 vCPUs (Intel Xeon).", "Together these used 2.6 vCPU-hours."]}}